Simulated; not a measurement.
{"formula": "C4H8CdCl2N8", "space_group": "P2_1/c", "property": "relaxed structure and formation energy", "method": {"name": "r²SCAN+rVV10", "program": "dft", "known_error": "On molecular and organic crystals with hydrogen in our tests, none with a Hubbard U, it put 14 formation energies 0.1 eV per atom below their measured enthalpies, and made volumes 5% too small, on average. Its competing phases and elements may have used any of our builds. Put on one zero, their energies agreed within 0.13 meV per atom in nine of ten, but about one magnetic run in fifty ended in another state."}, "notes": ["The hull is built from a list of measured and predicted phases of these elements, in the same method. Most of those were relaxed by a learned potential and then loosely by DFT, which in a few left the potential's cell as it was.", "The formation energy leaves out zero-point energy, which matters with so much hydrogen, and in our tests those of compounds rich in N–H bonds lay 0.06 to 0.19 eV per atom below their measured enthalpies.", "An organic compound can lie far above the hull and still keep, since its bonds change only over high barriers.", "The groups are judged by their atoms' distances, and leave out bonds to metals.", "A label such as C1 counts that element's sites, in the structure's order.", "The formation energy is relative to hcp Cd, graphite, N₂ molecules, H₂ molecules and Cl₂ molecules.", "Our list of phases has no other structure of this formula, so none was compared.", "The gap in r²SCAN+rVV10 is typically 20 to 30% too narrow, by our tests."], "values": {"formation_energy_eV_per_atom": -0.318, "energy_above_hull_meV_per_atom": 93, "cohesive_energy_eV_per_atom": 4.31, "band_gap_eV": 4.39, "gap_is_direct": false, "least_direct_gap_eV": 4.55, "density_g_per_cm3": 2.25, "volume_Å3_per_atom": 11.26, "magnetic_order": "none", "covalent_groups_of_non_metals_per_formula_unit": {"C2H4N4": 2}, "dimensions_of_bonding": 1, "is_polar": false, "nearest_neighbours_Å": {"N–H": 1.01, "C–N": 1.18, "H–Cl": 2.24, "Cd–N": 2.3}, "neighbours": {"Cd": "2 N at 2.30 Å (180° apart) and 4 Cl (2 at 2.65 and 2 at 2.66 Å) [CdN₂Cl₄ octahedron]", "C1": "2 N at 1.18 and 1.28 Å (172° apart)", "C2": "3 N (2 at 1.33 and 1 at 1.35 Å)", "N1": "2 C at 1.28 and 1.35 Å (123° apart)", "N2": "1 C at 1.18 Å and 1 Cd at 2.30 Å (C–N–Cd 138°)", "N3 and N4": "2 H at 1.01 to 1.02 Å (118 to 119° apart) and 1 C at 1.33 Å", "H1 and H2": "1 N at 1.01 to 1.02 Å, facing 1 N at 2.02 to 2.03 Å (N–H···N 147 to 175°)", "H3": "1 N at 1.01 Å, facing 1 Cl at 2.81 Å (N–H···Cl 138°)", "H4": "1 N at 1.02 Å, facing 1 Cl at 2.24 Å (N–H···Cl 165°)", "Cl": "1 H at 2.24 Å (bonded to another atom) and 2 Cd at 2.65 and 2.66 Å (Cd–Cl–Cd 89°)"}, "shortest_distances_of_other_pairs_Å": {"Cd–Cd": 3.72}, "lowest_mixture_of_other_formulas": [{"formula": "Cd(NH3)2Cl2", "space_group": "C2/m", "share_of_atoms": 0.478, "formation_energy_eV_per_atom": -0.738, "structure_is_from": "the Materials Project"}, {"formula": "C3H6N6", "space_group": "P2_1/c", "share_of_atoms": 0.217, "formation_energy_eV_per_atom": -0.23}, {"formula": "N2", "space_group": "P4_2/mnm", "share_of_atoms": 0.174, "formation_energy_eV_per_atom": -0.047, "structure_is_from": "the Materials Project"}, {"formula": "C", "share_of_atoms": 0.13}], "energy_above_that_mixture_meV_per_atom": 93}, "measured": ["Measured at 298 K: a = 3.769 Å, b = 8.467 Å, c = 17.218 Å and β = 97.41° (Štrukil et al., Chemical Communications, 2010; COD 7112820). The relaxed volume is 4.9% smaller. In the measured cell, the relaxed fractional coordinates put every atom but H within 0.19 Å of its measured place, and every H within 0.34 Å. A measured place of H is often rough, above all where it was found with X-rays, which hardly see H and put it too near the atom that it is bonded to. One Cd atom's 2 nearest N in the measured crystal lie at a mean of 2.45 Å, and in the relaxed one the same atoms lie at a mean of 2.30 Å. Either the calculation or the measurement may be at fault, since published coordinates are often much less sure than the cell.", "Measured: volume 11.85 Å³/atom (298 K, diffraction)."], "structure": {"cell": {"a": 3.719, "b": 8.299, "c": 17.045, "beta": 100.04}, "sites": [["Cd", "2a", 0, 0, 0], ["C", "4e", 0.0055, -0.0156, 0.1921], ["C", "4e", 0.1967, 0.015, 0.6875], ["N", "4e", 0.0484, 0.5577, 0.2448], ["N", "4e", 0.0828, 0.567, 0.6329], ["N", "4e", 0.2319, 0.5729, 0.1242], ["N", "4e", 0.3088, 0.1674, 0.6929], ["H", "4e", 0.1769, 0.6928, 0.1237], ["H", "4e", 0.2251, 0.2406, 0.7339], ["H", "4e", 0.3491, 0.5266, 0.0801], ["H", "4e", 0.3931, 0.2199, 0.6453], ["Cl", "4e", 0.4782, 0.7221, 0.4754]], "relaxed_in": "r²SCAN+rVV10", "before_relaxation": {"source": "a measured one from the Crystallography Open Database", "space_group": "P2_1/c", "cell": {"a": 3.769, "b": 8.467, "c": 17.218, "beta": 97.41}, "sites": [["Cd", "2a", 0, 0, 0], ["C", "4e", 0.0033, 0.0034, 0.196], ["C", "4e", 0.1906, 0.01, 0.6843], ["N", "4e", 0.0178, 0.5654, 0.2361], ["N", "4e", 0.0605, 0.5608, 0.6401], ["N", "4e", 0.2361, 0.5685, 0.1203], ["N", "4e", 0.3054, 0.1551, 0.6936], ["H", "4e", 0.1567, 0.6633, 0.1137], ["H", "4e", 0.272, 0.2069, 0.735], ["H", "4e", 0.3494, 0.5255, 0.0854], ["H", "4e", 0.4177, 0.1982, 0.6587], ["Cl", "4e", 0.4857, 0.7133, 0.4785]]}}, "notes_on_the_results": {"notes": ["DFT reaches this structure both by itself and after a learned potential has taken the relaxation's first steps. No distortion of lower symmetry was looked for, except any that an order of spins or orbitals brings, so the crystal may be unstable against one.", "Through its 2 N and 4 Cl, Cd shares edges with 2 Cd. That count leaves out C.", "The strongest bonds, judged by their lengths, form chains, and the shortest contact between those is N–H at 2.02 Å. Between atoms other than H it is N–N at 2.93 Å.", "The relaxed crystal is itself among the listed phases, and the Materials Project or the COD lists a sample in its space group.", "No moments survive from a start with parallel spins.", "The band gap is indirect, from the zone-boundary point k = (0.5, 0, 0) to Γ. The least direct gap lies at Γ. Here k is in the reciprocal axes of the conventional cell."]}, "run_times": {"relaxation_and_ground_state": ["The learned potential PET-MAD, first guess at the structure, which DFT may not use (46 atoms): 23 s on 4 vCPUs (AMD EPYC).", "r²SCAN+rVV10 single point, 2 runs (46 atoms, 20 k-points, spin-polarised): 14 to 18 s each on 16 vCPUs (AMD EPYC).", "r²SCAN+rVV10 relaxation, 4 runs (46 atoms): from 11 s (12 k-points, 4 steps) to 27 s (20 k-points, 12 steps) on 16 vCPUs (AMD EPYC), summing to 74 s.", "r²SCAN+rVV10 single point with band energies, 2 runs (46 atoms, 20 k-points): 11 s (bands at 20 k-points) and 25 s (bands at 63 k-points) on 16 vCPUs (AMD EPYC).", "Together these used 39 vCPU-minutes."]}}